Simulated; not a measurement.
{"formula": "CaLaPTe", "space_group": "R3m", "property": "relaxed structure and formation energy", "method": {"name": "r²SCAN+rVV10", "program": "dft"}, "notes": ["A learned potential took the relaxation's first steps, and DFT finished it. No distortion of lower symmetry was looked for, except any that an order of spins or orbitals brings, so the crystal may be unstable against one.", "The values with spin–orbit coupling rest on a further run, with no atom moved. All the others leave it out.", "The hull is built from a list of measured and predicted phases of these elements, in the same method. Most of those were relaxed by a learned potential and then loosely by DFT, which in a few left the potential's cell as it was.", "Our list of phases has no other structure of this formula, so none was compared.", "Without spin–orbit coupling, a narrow gap in r²SCAN+rVV10 of a compound of Sb, Te, Hg or Tl can be too wide as well as too narrow.", "With spin–orbit coupling a gap in r²SCAN+rVV10 is usually too narrow, so it needn't be nearer the real one than the gap without."], "values": {"formation_energy_eV_per_atom": -1.816, "energy_above_hull_meV_per_atom": 57, "cohesive_energy_eV_per_atom": 4.94, "band_gap_eV": 1.09, "gap_is_direct": false, "least_direct_gap_eV": 1.67, "density_g_per_cm3": 4.71, "volume_Å3_per_atom": 29.75, "magnetic_order": "none", "formation_energy_with_spin_orbit_eV_per_atom": -1.813, "band_gap_with_spin_orbit_eV": 0.92, "least_direct_gap_with_spin_orbit_eV": 1.63, "dimensions_of_bonding": 3, "is_polar": true, "nearest_neighbours_Å": {"La–P": 2.94, "Ca–P": 3.01, "Ca–Te": 3.18}, "neighbours": {"Ca": "3 P at 3.01 Å and 3 Te at 3.18 Å [CaP₃Te₃ octahedron, angles 87 to 93°]", "La": "3 P at 2.94 Å and 3 Te at 3.29 Å [LaP₃Te₃ octahedron, angles 83 to 96°]", "P": "3 La at 2.94 Å and 3 Ca at 3.01 Å", "Te": "3 Ca at 3.18 Å and 3 La at 3.29 Å"}, "lowest_mixture_of_other_formulas": [{"formula": "CaTe", "space_group": "Fm-3m", "share_of_atoms": 0.5, "formation_energy_eV_per_atom": -1.927, "structure_is_from": "the Materials Project"}, {"formula": "LaP", "space_group": "Fm-3m", "share_of_atoms": 0.5, "formation_energy_eV_per_atom": -1.819, "structure_is_from": "the Materials Project"}], "energy_above_that_mixture_meV_per_atom": 57}, "structure": {"cell": {"a": 4.367, "c": 21.616}, "sites": [["Ca", "3a", 0, 0, 0], ["La", "3a", 0, 0, 0.4789], ["P", "3a", 0, 0, 0.7426], ["Te", "3a", 0, 0, 0.2436]], "relaxed_in": "r²SCAN+rVV10", "before_relaxation": {"source": "a calculated one from the Alexandria database", "space_group": "R3m", "cell": {"a": 4.381, "c": 21.724}, "sites": [["Ca", "3a", 0, 0, 0], ["La", "3a", 0, 0, 0.4784], ["P", "3a", 0, 0, 0.7428], ["Te", "3a", 0, 0, 0.2428]]}}, "notes_on_the_results": {"notes": ["Through its 3 P and 3 Te, Ca shares edges with 6 Ca and 6 La, and corners with 6 La. Through its 3 P and 3 Te, La shares edges with 6 Ca and 6 La, and corners with 6 Ca.", "The formation energy is relative to fcc Ca, double hcp La, black P (measured enthalpies usually start from red P or else from white P, which lies higher) and trigonal Te.", "No moments survive from a start with parallel spins.", "The band gap is indirect, from Γ to the zone-boundary point k = (0, 0.5, 1). The least direct gap lies at the zone-boundary point k = (0, 0.5, 1). Here k is in the reciprocal axes of the conventional cell."], "on_the_method": {"known_error": "On compounds with a large volume per atom in our tests, it missed measured formation enthalpies by 0.06 eV per atom and volumes by 1.7% on average. Its competing phases and elements may have used any of our builds. Put on one zero, their energies agreed within 0.13 meV per atom in nine of ten, but about one magnetic run in fifty ended in another state."}}, "run_times": {"relaxation_and_ground_state": ["The learned potential PET-MAD, first guess at the structure, which DFT may not use (4 atoms): 10 s on 4 vCPUs (AMD EPYC).", "r²SCAN+rVV10 single point, 3 runs (4 atoms): from 4 s (49 k-points) to 7 s (392 k-points) on 4 vCPUs (AMD EPYC), summing to 16 s.", "r²SCAN+rVV10 relaxation (4 atoms, 108 k-points, 5 steps): 7 s on 4 vCPUs (AMD EPYC).", "r²SCAN+rVV10 single point with band energies, 2 runs (4 atoms, 108 k-points): 3 s (bands at 8 k-points) and 11 s (bands at 68 k-points) on 4 vCPUs (AMD EPYC).", "r²SCAN+rVV10+SOC single point with band energies (4 atoms, 49 k-points, bands at 10 k-points): 5 s on 4 vCPUs (AMD EPYC).", "r²SCAN+rVV10+SOC single point with band energies (4 atoms, 49 k-points, with a search for the band edges over many further k-points): 8 s on 16 vCPUs (AMD EPYC).", "Together these used 5.6 vCPU-minutes."]}}